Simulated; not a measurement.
{"formula": "Ba3EuNb2O9", "space_group": "P-3m1", "property": "magnetic ground state among collinear orders", "method": {"name": "r²SCAN", "program": "dft", "known_error": "On compounds whose moments are Eu's in our tests, it told rightly whether a magnet has a net moment or is an antiferromagnet in 40 of 65, gave a net moment to 25 of the 51 antiferromagnets, and gave moments to all 6 that have no magnetic order. Its competing phases and elements may have used any of our builds. Put on one zero, their energies agreed within 0.13 meV per atom in nine of ten, but about one magnetic run in fifty ended in another state."}, "notes": ["The moments are spins alone, and a site's is that within a sphere whose radius is about 0.4 of its atom's shortest bond.", "The polarisation is averaged over about 0.1 eV.", "r²SCAN can make the volume of a compound of divalent Eu 5% too small. It also binds trivalent Eu too weakly, by about 0.6 eV for each Eu atom beyond its usual error, in our test against measurement.", "r²SCAN can choose the wrong magnetic order in a metal."], "caution": "Some of these results are doubtful; see the notes after them.", "structure": {"cell": {"a": 5.964, "c": 7.442}, "sites": [["Ba", "1a", 0, 0, 0], ["Ba", "2d", "1/3", "2/3", 0.3167], ["Eu", "1b", 0, 0, 0.5], ["Nb", "2d", "1/3", "2/3", 0.8348], ["O", "3e", 0.5, 0, 0], ["O", "6i", 0.1777, 0.8223, 0.6926]], "relaxed_in": "r²SCAN", "starting_structure": "a guess, made by putting other elements into another crystal's structure, and relaxing or resizing it with learned potentials"}, "values": {"magnetic_order": "ferromagnetic", "kind_of_order_is_decided_in_this_method": true, "net_moment_μB_per_formula_unit": 7.0, "magnetisation_T": 0.36, "site_moments_μB": {"Eu": 6.38, "Nb": 0.08}, "spin_polarisation_at_fermi_level_percent": 96, "whole_band_gap_of_the_insulating_spin_eV": 3.47, "list_of_orders": [{"order": "parallel spins", "energy_meV_per_magnetic_atom": 0}, {"order": "spins opposed in 2/3 of the Eu–Eu pairs at 5.96 Å and all at 7.44 Å", "energy_meV_per_magnetic_atom": 7.4}, {"order": "spins opposed in 1/3 of the Eu–Eu pairs at 5.96 Å and half at 7.44 Å", "energy_meV_per_magnetic_atom": 9.9}, {"order": "spins opposed in 2/3 of the Eu–Eu pairs at 5.96 Å and none at 7.44 Å", "energy_meV_per_magnetic_atom": 10.9}]}, "ground_state": {"method": "r²SCAN", "program": "dft", "energy_above_hull_meV_per_atom": 0}, "notes_on_the_results": {"notes": ["By their coarse meshes of k-points, the list's energies can be several meV off.", "Its Eu has a moment of about 6 μB, which marks it as trivalent, or nearly so. The real trivalent ion has no moment in its ground state, since its orbital moment, which is left out here, cancels its spin. r²SCAN also puts its one empty majority-spin 4f level at or just above the Fermi level, which closes any real gap or makes it far too narrow.", "This is the lowest state found from 14 collinear starts. The list's distances and energies, per Eu, are from rougher runs with fewer k-points, on the structure relaxed from parallel spins. With the full k-points, and relaxed only where that promised a gain, the best other state lies 7.1 meV per Eu higher. The list leaves out further states, from +15.7 up.", "It is a half-metal, with its gap in the minority spin. r²SCAN puts europium's filled 4f states too high, which often closes a gap, and then makes its magnetic order and spin polarisation unreliable. In that functional the crystal's electrons nearly fill whole bands, so the real one may well be a semiconductor."]}}